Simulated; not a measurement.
{"formula": "Cs2NbOF5", "space_group": "I4mm", "property": "band gap", "method": {"name": "HSE06, without phonons or spin–orbit coupling, but for the values that name the coupling", "program": "dft"}, "notes": ["Coordinates of k are in the reciprocal axes of the conventional cell."], "structure": {"cell": {"a": 6.326, "c": 9.729}, "sites": [["Cs", "4b", 0, 0.5, 0], ["Nb", "2a", 0, 0, 0.2434], ["O", "2a", 0, 0, 0.0628], ["F", "2a", 0, 0, 0.458], ["F", "8c", 0.2172, 0.2172, 0.2646]], "relaxed_in": "r²SCAN", "starting_structure": "a calculated one from the Alexandria database"}, "values": {"band_gap_eV": 6.39, "gap_type": "direct", "valence_top_at": "zone-boundary point k = (0, 0, 1)", "conduction_bottom_at": "zone-boundary point k = (0, 0, 1)", "least_direct_gap_eV": 6.39, "band_gap_with_spin_orbit_eV": 6.39}, "ground_state": {"method": "r²SCAN", "program": "dft", "energy_above_hull_meV_per_atom": 7, "band_gap_eV": 5.03, "magnetic_order": "none"}, "notes_on_the_results": {"notes": ["The conduction bands are as low at Γ, to within 0.01 eV.", "Spin–orbit coupling doesn't change the gap in r²SCAN on this structure, and so is taken not to change HSE06's."], "on_the_method": {"known_error": "In our tests on 35 oxides of early transition metals to which it gave over 4 eV, HSE06's gap was always wider than the measured one, mostly an edge of absorption, by 1.0 eV on average."}}, "run_times": {"this_property": ["HSE06 single point with band energies (9 atoms, 3×3×3 k-mesh, bands at 6 k-points): 11 s on 16 vCPUs (Intel Xeon).", "r²SCAN+SOC single point with band energies (9 atoms, 75 k-points, with a search for the band edges over many further k-points): 27 s on 16 vCPUs (Intel Xeon).", "Together these used 10 vCPU-minutes.", "Of these, the runs added for a study of the band edges with spin–orbit coupling (methods run: r²SCAN+SOC) used 7.2 vCPU-minutes.", "A calculation may also rest on runs that weren't added for it."]}}